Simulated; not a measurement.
{"formula": "HgCdO2", "space_group": "R-3m", "property": "elastic stiffness", "method": {"name": "r²SCAN, from the stresses under strains of about 1% with the atoms relaxed, at 0 K", "program": "dft", "known_error": "In our tests of r²SCAN on semiconductors and insulators without moments, the bulk modulus was typically 6% from the measured one (167 crystals), and the shear modulus 4%, mostly too high (57)."}, "notes": ["The constants are the independent ones, in Voigt's notation, with x along a and y in the plane of a and b.", "The values leave out spin–orbit coupling.", "The remaining notes are on the crystal's structure and ground state.", "The gap of an oxide of Zn, Cd, In or tetravalent Sn in r²SCAN is often half the real one."], "values": {"bulk_modulus_GPa": null, "shear_modulus_GPa": null, "young_modulus_GPa": null, "poisson_ratio": null, "elastically_stable": null, "elastic_constants_GPa": {"C11": 105, "C12": 56.7, "C13": 81.8, "C33": 288, "C44": -0.1, "C14": 1.7}, "density_g_per_cm3": 8.72}, "structure": {"cell": {"a": 3.49, "c": 18.682}, "sites": [["Hg", "3a", 0, 0, 0], ["Cd", "3b", 0, 0, 0.5], ["O", "6c", 0, 0, 0.1057]], "relaxed_in": "r²SCAN", "starting_structure": "a calculated one from the Materials Project"}, "ground_state": {"method": "r²SCAN", "program": "dft", "energy_above_hull_meV_per_atom": 0, "magnetic_order": "none"}, "notes_on_the_results": {"notes": ["No moduli are given, since the strain ε₄ costs too little to tell whether the crystal is mechanically stable."]}, "run_times": {"this_property": ["r²SCAN relaxation in a fixed cell for the elastic constants, 4 runs (4 atoms, 864 k-points): from 8 s (3 steps) to 10 s (4 steps) on 16 vCPUs (AMD EPYC), summing to 35 s.", "r²SCAN relaxation in a fixed cell for the elastic constants (4 atoms, 864 k-points, 1 step): 8 s on 4 vCPUs (AMD EPYC).", "Together these used 9.9 vCPU-minutes."]}}